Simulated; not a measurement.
{"formula": "GaP2O6F", "space_group": "C2/c", "property": "surface energy and band edges", "of": {"face": "(1 1 0)", "termination": "O, with PO at 1.46 Å beneath it as cut"}, "method": {"name": "r²SCAN on a slab, with HSE06 for the band edges that are marked so", "program": "dft", "known_error": "In our tests on ten faces, ionisation energies were on average 0.4 eV off in HSE06 and 0.8 in r²SCAN, and up to 1.1 and 1.7 too low (MgO), and seven faces' affinities 0.3 and 0.4 eV off on average, and up to 0.9 and 1.2; the surface energy is untested."}, "notes": ["The band edges are the crystal's own, and leave out the face's states in the gap.", "The cut isn't flat, but goes round some atoms.", "The cut breaks 6.1 Ga–O (1.91 Å) bonds per nm², for the two new faces together.", "The slab is bare and stoichiometric. A learned potential (PET-OMat) chose its cut and starting positions, from which r²SCAN relaxed it, with its middle held. A reconstruction may have been missed.", "The remaining notes are on the crystal's structure and ground state.", "The gap in r²SCAN is typically 20 to 30% too narrow, by our tests."], "caution": "Some of these results are doubtful; see the notes after them.", "structure": {"cell": {"a": 10.956, "b": 11.875, "c": 4.208, "beta": 111.11}, "sites": [["Ga", "4e", 0, 0.2237, 0.25], ["P", "8f", 0.2322, 0.4203, 0.5541], ["O", "8f", 0.1279, 0.1073, 0.369], ["O", "8f", 0.1324, 0.3369, 0.3649], ["O", "8f", 0.2045, 0.4575, 0.8809], ["F", "4e", 0, 0.774, 0.25]], "relaxed_in": "r²SCAN", "starting_structure": "a calculated one from the Alexandria database", "slab": {"atoms": 60, "thickness_A": 23.2, "surface_cell": {"a": 4.21, "b": 8.08, "gamma": 75.9}}}, "values": {"surface_energy_J_per_m2": 0.56, "ionisation_energy_eV": 10.56, "electron_affinity_eV": 4.92, "ionisation_energy_hse06_eV": 11.48, "electron_affinity_hse06_eV": 4.58, "gap_at_face_eV": 4.16, "filled_surface_states_above_valence_top_eV": 1.35, "empty_surface_states_below_conduction_bottom_eV": 0.13, "tensile_surface_stress_averaged_over_directions_N_per_m": 0.0, "outer_atoms_move_out_from_slab_middle_A": {"O": 0.11}}, "ground_state": {"method": "r²SCAN", "program": "dft", "energy_above_hull_meV_per_atom": 73, "magnetic_order": "none"}, "notes_on_the_results": {"notes": ["Relaxed in a learned potential, the crystal itself gains a little by distorting, which may have lowered this surface energy by up to 0.05 J/m².", "The surface stress isn't converged with thickness: a thinner slab gives 1.2 N/m."]}, "run_times": {"this_property": ["The learned potential PET-OMat, first guess at the structure, which DFT may not use (20 atoms): 11 s on 4 vCPUs (AMD EPYC).", "The learned potential PET-OMat, screening and relaxations of candidate slabs, 3 runs (at most 128 atoms): from 1.8 min (1 face) to 18 min (15 faces) on 16 vCPUs (AMD EPYC), summing to 23 min.", "r²SCAN relaxation in a fixed cell, 8 runs (cell with vacuum): from 27 s (40 atoms, 8 k-points, 6 steps) to 3.0 min (160 atoms, 4 k-points, 12 steps) on 16 vCPUs, summing to 13 min.", "r²SCAN single point, 10 runs (cell with vacuum): from 8 s (40 atoms, 15 k-points) to 89 s (160 atoms, 4 k-points) on 16 vCPUs, summing to 7.4 min.", "r²SCAN single point, 4 runs: from 20 s (20 atoms, 48 k-points) to 37 s (40 atoms, 6 k-points, cell with vacuum) on 4 vCPUs (Intel Xeon), summing to 1.9 min.", "r²SCAN single point with band energies, 4 runs (cell with vacuum): from 45 s (60 atoms, 15 k-points, bands at 35 k-points) to 5.7 min (120 atoms, 9 k-points, bands at 17 k-points) on 16 vCPUs (Intel Xeon), summing to 13 min.", "r²SCAN single point with band energies, 2 runs (20 atoms, bands at 1 k-point): 19 s (24 k-points) and 19 s (30 k-points) on 4 vCPUs (Intel Xeon).", "HSE06 single point (20 atoms, 24 k-points): 15 s on 16 vCPUs (AMD EPYC).", "HSE06 single point, 3 runs (cell with vacuum): from 58 s (40 atoms, 6 k-points) to 4.2 min (100 atoms, 4 k-points) on 16 vCPUs (Intel Xeon), summing to 8.4 min.", "Together these used 18 vCPU-hours.", "These runs were for 4 cuts of its faces together."]}}